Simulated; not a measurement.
{"formula": "Nb2S9", "space_group": "P-1", "property": "point defect", "of": {"defect": "F on S's site", "site": ["S", "2i", 0.3978, 0.0927, 0.2061]}, "method": {"name": "HSE06 supercell at one k-point, with the atoms held where r²SCAN+rVV10 left them after a search in PBEsol, and corrected for its size", "program": "VASP 6.6.1, with our DFT code for the band gap and the permittivities, and pydefect 0.10.1 for the correction"}, "notes": ["Only the nearest neighbours are listed, so longer bonds may be left out.", "The remaining notes are on the crystal's structure and ground state.", "The gap in r²SCAN+rVV10 is typically 20 to 30% too narrow, by our tests."], "structure": {"cell": {"a": 7.793, "b": 8.143, "c": 7.886, "alpha": 98.66, "beta": 91.12, "gamma": 94.31}, "sites": [["Nb", "2i", 0.0921, 0.1371, 0.1006], ["Nb", "2i", 0.4133, 0.3958, 0.3591], ["S", "2i", 0.0087, 0.5847, 0.7934], ["S", "2i", 0.0323, 0.8592, 0.1928], ["S", "2i", 0.0916, 0.3104, 0.4102], ["S", "2i", 0.1781, 0.0031, 0.8114], ["S", "2i", 0.2301, 0.4304, 0.084], ["S", "2i", 0.3503, 0.6933, 0.4632], ["S", "2i", 0.3978, 0.0927, 0.2061], ["S", "2i", 0.4258, 0.3343, 0.6635], ["S", "2i", 0.4398, 0.7371, 0.8947]], "relaxed_in": "r²SCAN+rVV10", "starting_structure": "a guess, made by putting other elements into another crystal's structure, and relaxing or resizing it with learned potentials"}, "values": {"host_band_gap_eV": 2.04, "stable_charges": [0, -1], "transition_levels": [{"charges": "0/-1", "above_valence_band_eV": 0.65, "below_conduction_band_eV": 1.39}]}, "ground_state": {"method": "r²SCAN+rVV10", "program": "our DFT code", "energy_above_hull_meV_per_atom": 26, "magnetic_order": "none"}, "notes_on_the_results": {"notes": ["Charges from +1 to −1 were calculated, in a supercell of 66 atoms whose images lie 11.2 Å apart. There, at one mean-value k-point, away from Γ, VASP relaxed eleven defect structures with PBEsol, and then, with r²SCAN+rVV10, the best at each charge that the defect held. A relaxation stops, often at its first step in the second functional, once it is predicted to gain under 4 meV more in the first or 8 meV in the second, and that gain is counted. One that runs out of steps may have up to 50 meV left. The size correction (after Kumagai and Oba) uses a static permittivity of 5.3 to 9.1 by axis. Of three sites it is on the one that is lowest at a charge of +1, by 0.33 and 0.34 eV in PBEsol. Its other charges were started only there, and on another site its levels may differ. Of the nine sites that S has, only three were calculated.", "VASP then ran HSE06 on three of the defect's structures and on the perfect cell, with the atoms held. Those are the states that were stable in r²SCAN or might become so, and the hybrid hasn't tested any other charge. The valence-band top is the perfect cell's highest level, moved by r²SCAN's step from its k-point to the true top, and the gap of 2.0 eV is HSE06's by our DFT code.", "As the Fermi level rises through the gap, the defect's charge goes from 0 to −1. (0/−1) lies 0.65 eV above the valence-band top and 1.39 eV below the conduction-band bottom. No positive state was found to be stable in the gap (though the crossing (+1/0) lies only 0.23 eV inside the valence band).", "Counting from the valence-band top, the study from r²SCAN+rVV10's energies, in the same gap, has (+1/0) at 0.06 eV; (0/−1) at 0.71 eV.", "At a charge of 0, with one unpaired electron and 82% of the atoms' spin on two Nb, it has 2 Nb at 2.17 to 2.20 Å, where S had 1 S at 2.06 Å (of which 1 S is now 2.83 Å away), and lies 0.7 Å off the site, and one S atom has moved 0.8 Å off its site. At a charge of −1, it has 2 Nb at 2.15 to 2.26 Å, where S had 1 S at 2.06 Å (of which 1 S is now 2.81 Å away), and lies 0.7 Å off the site, and one S atom has moved 0.8 Å off its site."], "on_the_method": {"known_error": "Twenty donors' levels were 0.13 eV from measured ones on average, but the eight deeper than 0.1 eV were 0.3 off and the worst 1.2."}}, "run_times": {"this_property": ["Our DFT code, r²SCAN single point (22 atoms, 3×3×3 k-mesh): 8 s on 4 vCPUs (AMD EPYC).", "Our DFT code, r²SCAN single point (22 atoms, 90 k-points): 12 s on 16 vCPUs (AMD EPYC).", "Our DFT code, r²SCAN single point with band energies, 3 runs (22 atoms, 3×3×3 k-mesh): from 7 s (bands at 15 k-points) to 18 s (bands at 107 k-points) on 16 vCPUs (AMD EPYC), summing to 35 s.", "Our DFT code, HSE06 single point with band energies (22 atoms, 36 k-points, bands at 3 k-points): 4.4 min on 32 vCPUs (AMD EPYC).", "Our DFT code, r²SCAN single point with band energies (22 atoms, 48 k-points, bands at 4 k-points): 10 s on 16 vCPUs (AMD EPYC).", "Our DFT code, r²SCAN DFPT Γ-point phonons, permittivity and Born charges with their ground state (22 atoms, 48 k-points, further k-points of its own for the field's response): 2.6 min on 16 vCPUs (AMD EPYC).", "pydefect, finite-size charge corrections, 13 runs: 2 to 4 s each on 4 vCPUs (AMD EPYC), summing to 35 s.", "Its runs, timed or not, include those on the perfect crystal, and the semilocal search for the defect's structures."]}}